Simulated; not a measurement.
{"formula": "ScCoPdZn", "space_group": "F-43m", "property": "magnetic ground state among collinear orders", "method": {"name": "r²SCAN", "program": "dft", "known_error": "On metals of V to Ni other than oxides and halides in our tests, it told rightly whether a magnet has a net moment or is an antiferromagnet in 82 of 96, made strong magnets' net moments 14% too large on average, and gave moments to 13 of 22 that have no magnetic order. Its competing phases and elements may have used any of our builds. Put on one zero, their energies agreed within 0.13 meV per atom in nine of ten, but about one magnetic run in fifty ended in another state."}, "notes": ["The moments are spins alone, and a site's is that within a sphere whose radius is about 0.4 of its atom's shortest bond.", "r²SCAN puts the magnetic metals Cr, Fe and Co too low in energy beside many of their compounds, so one that has been made can seem unstable, most of all where that element is among its competing phases.", "Plain r²SCAN's moments in the antiferromagnetic metals that we tested were about right where the measured ones are large, but 1 to 2 μB too high where those are about 2 μB or less. Plain r²SCAN also gives moments, small or large, to many metals that have no magnetic order."], "caution": "Some of these results are doubtful; see the notes after them.", "structure": {"cell": {"a": 6.181}, "sites": [["Sc", "4a", 0, 0, 0], ["Co", "4c", 0.25, 0.25, 0.25], ["Pd", "4d", 0.75, 0.75, 0.75], ["Zn", "4b", 0.5, 0.5, 0.5]], "relaxed_in": "r²SCAN", "starting_structure": "a calculated one from the Open Quantum Materials Database"}, "values": {"magnetic_order": "antiferromagnetic", "kind_of_order_is_decided_in_this_method": true, "net_moment_μB_per_formula_unit": 0.0, "site_moments_μB": {"Co": [1.44, -1.44]}, "list_of_orders": [{"order": "the ground state's order (spins opposed in 2/3 of the Co–Co pairs at 4.37 Å and 1/3 at 6.19 Å)", "energy_meV_per_magnetic_atom": -60}, {"order": "spins opposed in 2/3 of the Co–Co pairs at 4.37 Å and none at 6.19 Å", "energy_meV_per_magnetic_atom": -44}, {"order": "parallel spins", "energy_meV_per_magnetic_atom": 0}, {"order": "spins opposed in half of the Co–Co pairs at 4.37 Å and all at 6.19 Å", "energy_meV_per_magnetic_atom": 11.0}]}, "ground_state": {"method": "r²SCAN", "program": "dft", "energy_above_hull_meV_per_atom": 99}, "notes_on_the_results": {"notes": ["By their coarse meshes of k-points, the list's energies can be several meV off.", "Spins are opposed in 2/3 of the Co–Co pairs at 4.37 Å and in 1/3 at 6.18 Å.", "This is the lowest state found from five collinear starts. The list's distances and energies, per Co, are from rougher runs with fewer k-points, on the structure relaxed from parallel spins. With the two compared states relaxed and with the full k-points, this state lies 69 meV per Co below parallel spins. The list leaves out the state without moments, which lies at +160.", "In its magnetic order, a distortion strains the crystal by up to 1.9%, which is averaged out in the structure that is given."]}}